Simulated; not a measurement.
{"molecule": "C2F5CN", "what": "The cross section and rate for the ionisation of pentafluoropropionitrile by electrons, with its polarisability, in the gas", "formula": "C3F5N", "smiles": "FC(F)(F)C(F)(F)C#N", "about": "Each species is calculated as one molecule in vacuum, in its lowest form found. Molecules are chosen to fill series, and some have never been made.", "series": ["The ions of the pentafluoroethyl compounds C2F5X, in the gas", "The ions of the nitriles XCN, in the gas"], "method": {"structure": "The lowest form found of the neutral, a singlet, from starts that the learned potential OrbMol-v2 proposed. It was relaxed in ωB97X-D3(BJ), in PySCF.", "cross_section": "The binary-encounter-Bethe (BEB) model of Kim and Rudd (Phys. Rev. A 50, 3954), a formula with no fitted constant, on the binding and kinetic energies of Hartree–Fock orbitals from PySCF 2.15.1. Those are in def2-TZVP. The level with the largest share (73%) of the orbital that ωB97X-D3(BJ)'s ion lacks is moved to ωB97M-V's vertical ionisation energy, as is any that lies above that, and the others keep Hartree–Fock's energies, which are often too deep. The rates depend strongly on those levels, so they're rougher than the peak. It's the total over all the ions that a collision gives, but leaves out excitation followed by autoionisation. Orbitals of like energies are listed together.", "on_G₀W₀'s_levels": "The same sum, on ωB97X-D3(BJ)'s orbitals in that basis, with their binding energies from PySCF's G₀W₀ (density-fitted, by analytic continuation), and with no level moved. Each estimates a band of the photoelectron spectrum, without spin–orbit coupling, though beyond about 20 eV a real band often breaks up into satellites. Levels that DFT puts deeper than 40 eV only keep DFT's energies, and are marked so. A level's make-up is Löwdin's, in the free atoms' orbitals.", "dipole_and_polarisability": "ωB97M-V without its VV10 term, in PySCF, with all electrons in x2c-TZVPPall and diffuse functions. The polarisability is the electronic part alone, from the dipole in small static fields."}, "checks_against_measurements": ["On 13 measured peak cross sections of main-group molecules (etchants, CO2 and halides of Si, Ga, Ge and Sn), BEB on Hartree–Fock's levels is off by a mean of 1.54 Å² (20.6%), and it misses the limits that were set beforehand (20% in values, 50% in their differences, and 85% of those with the right sign). Its mean signed error is -9.8%, and its largest is 3.71 Å². Its differences between related molecules are 38% off, and 10 of the 11 that are clearly not zero have the right sign. On those 13, BEB on G₀W₀'s levels is off by 22.7%, and misses the limits too. On 7 more (alcohols, oxides of nitrogen and C2H2), which are too few to judge, the two are off by 12.5% and 20.6%, or 16.1% and 19.5% with a rough value for SiMe4.", "The rates, and the cross sections away from the peak, aren't checked.", "On 240 measured photoelectron bands up to 20 eV, of 50 small closed-shell molecules with no metal (matched in order), G₀W₀ is off by a mean of 0.24 eV (1.6%) and at most 1.0 eV, which passes the limit of 3% that was set beforehand. On 58 measured first bands of closed shells, many with heavy atoms, G₀W₀ is off by a mean of 0.15 eV (1.3%) and at most 0.5 eV, which passes the limit of 3% that was set beforehand. Radicals' aren't checked.", "On 16 measured polarisabilities (of hydrides, halides, three metallocenes and OsO4), ωB97M-V is off by a mean of 0.31 Å³ (3.6%), which passes the limit of 6% that was set beforehand, as do its trends. Its mean signed error is -2.2%, and its largest is 0.93 Å³. Its differences between related molecules are 11% off, and 23 of the 23 that are clearly not zero have the right sign."], "doubts": ["Some of these results are doubtful; see the notes after them."], "vertical_ionisation_energy_eV": {"ωB97M-V": 13.68, "PBE0-D3(BJ)": 13.36, "r²SCAN-D4": 12.9, "B2GP-PLYP-D3(BJ)": 14.1, "CCSD(T)": 14.08}, "Hartree–Fock_orbitals_[binding_eV,kinetic_eV,electrons]": [[14.5, 40.2, 4, "moved to the ionisation energy"], [16.3, 68.0, 2], [17.1, 66.5, 2], [19.0, 94.4, 4], [19.4, 87.9, 6], [20.4, 86.2, 6], [20.9, 84.3, 2], [22.7, 77.8, 2], [23.4, 74.2, 2], [24.1, 72.9, 4], [24.9, 60.8, 2], [27.2, 73.9, 2], [30.6, 63.5, 2], [34.9, 61.4, 2], [45.8, 105.0, 6], [47.4, 95.6, 2], [48.5, 90.0, 2], [310.9, 436.0, 4], [314.7, 436.4, 2], [425.5, 602.2, 2], [718.0, 1013.4, 10]], "BEB_cross_section_Å²": {"15 eV": 0.143, "20 eV": 0.902, "30 eV": 3.59, "50 eV": 7.12, "70 eV": 8.72, "100 eV": 9.54, "200 eV": 8.9, "500 eV": 5.94, "1000 eV": 3.8}, "its_peak": {"eV": 118, "Å²": 9.62}, "BEB_rate_coefficient_for_Maxwellian_electrons_m³_per_s": {"kT = 2 eV": {"value": 2.3e-17, "with_the_methods'_highest_and_lowest_ionisation_energies": [1.9e-17, 3.5e-17]}, "kT = 3 eV": {"value": 3.6e-16, "with_the_methods'_highest_and_lowest_ionisation_energies": [3.1e-16, 4.6e-16]}, "kT = 5 eV": {"value": 4.1e-15, "with_the_methods'_highest_and_lowest_ionisation_energies": [3.8e-15, 4.7e-15]}, "kT = 10 eV": {"value": 3.5e-14, "with_the_methods'_highest_and_lowest_ionisation_energies": [3.4e-14, 3.7e-14]}}, "on_G₀W₀'s_levels": {"G₀W₀_levels_[binding_eV,kinetic_eV,electrons,make-up]": [[14.1, 51.6, 2, "39% N 2p, 39% C 2p"], [14.2, 44.8, 2, "49% N 2p, 40% C 2p"], [14.5, 65.3, 2, "35% N 2p, 32% F 2p"], [15.1, 67.9, 2, "38% N 2p, 31% F 2p"], [16.5, 96.2, 4, "100% F 2p"], [17.1, 88.4, 6, "92% F 2p"], [17.5, 87.4, 2, "98% F 2p"], [18.1, 85.0, 6, "96% F 2p"], [20.7, 80.1, 2, "77% F 2p"], [21.1, 76.1, 2, "71% F 2p, 20% C 2p"], [21.8, 73.7, 4, "68% F 2p, 20% C 2p"], [22.4, 61.5, 2, "48% F 2p, 40% C 2p"], [24.4, 74.6, 2, "44% F 2p, 21% C 2p"], [27.1, 65.2, 2, "32% C 2p, 27% C 2s"], [29.7, 62.6, 2, "42% N 2s, 29% C 2s"], [39.5, 105.3, 6, "81% F 2s"], [40.9, 88.0, 2, "66% F 2s, 24% C 2s", "DFT's"], [41.0, 94.4, 2, "71% F 2s"], [284.4, 435.4, 4, "99% C 1s", "DFT's"], [287.8, 435.9, 2, "100% C 1s", "DFT's"], [393.8, 601.4, 2, "99% N 1s", "DFT's"], [676.0, 1012.8, 10, "100% F 1s", "DFT's"]], "BEB_cross_section_Å²": {"15 eV": 0.0934, "20 eV": 1.33, "30 eV": 4.64, "50 eV": 8.62, "70 eV": 10.3, "100 eV": 11.1, "200 eV": 10.2, "500 eV": 6.77, "1000 eV": 4.31}, "its_peak": {"eV": 112, "Å²": 11.2}, "BEB_rate_coefficient_for_Maxwellian_electrons_m³_per_s": {"kT = 2 eV": 2.7e-17, "kT = 3 eV": 4.5e-16, "kT = 5 eV": 5.3e-15, "kT = 10 eV": 4.4e-14}, "agreement": "Its first level, at 14.07 eV, is 3% above ωB97M-V's vertical ionisation energy. Its peak is 16% above that on Hartree–Fock's levels, and its rate at kT = 3 eV is 27% above theirs."}, "in_ωB97M-V": {"dipole_moment_D": 1.42, "mean_polarisability_Å³": 6.74}, "atoms_in_ωB97X-D3(BJ)_Å": "F 0.000 0.000 0.000; C -0.418 1.261 0.007; F -0.110 1.834 -1.155; F 0.186 1.919 0.994; C -1.959 1.297 0.218; F -2.242 0.699 1.389; F -2.542 0.604 -0.777; C -2.473 2.688 0.227; N -2.854 3.768 0.228", "notes_on_the_results": {"doubts": ["ωB97M-V is 0.40 eV from CCSD(T) for the vertical ionisation energy, so the main value is unsure."]}, "run_times": ["ωB97X-D3(BJ) relaxations of a neutral species, with its vibrations, and its single points in four functionals and with spin–orbit coupling, and its ions at that structure, its Hartree–Fock orbitals and its dipole in small fields, in PySCF (9 atoms): 740 s on 8 vCPUs (AMD EPYC).", "ωB97X-D3(BJ) single points of a neutral and its cation, with the neutral's Hartree–Fock orbitals and G0W0 levels, in PySCF (9 atoms): 90 s on 4 vCPUs (AMD EPYC)."]}